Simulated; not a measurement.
{"formula": "Y2Si2O7", "space_group": "Pnma", "property": "Seebeck coefficient against doping and temperature", "of": {"carriers": "holes"}, "method": {"name": "Boltzmann equation at a constant relaxation time, on HSE06's bands with spin–orbit coupling, as our own script fitted them to its levels and r²SCAN's", "program": "The DFT code and BoltzTraP2 26.3.1", "known_error": "In our only tests with gaps over 1 eV in r²SCAN, on three oxides and TiCoSb, whose gaps reach 2.2 eV, it fell short of all 14 measured coefficients, typically by a third. Our checks add no k-points between the lines that a note describes, so a value can occasionally be off by several times what they show, above all where many bands cross near an edge, as in a supercell."}, "notes": ["Each mass is that of one parabolic band with as many holes and the same conductivity or Seebeck coefficient.", "While one sign of carrier conducts, the coefficient depends on how the relaxation time changes with energy, and not on its length. The second set of values has scattering in proportion to the density of states, which in doped crystals missed measurements by more, nearly always falling short, and sometimes had the wrong sign.", "The highest power factor is sought among the dopings of 10¹⁷ to 10²¹ per cm³ that give the coefficient the carriers' own sign, and leave the Fermi level within 0.5 eV of the gap.", "Doping only moves the Fermi level in the static crystal's bands, which is crude at 10²¹ per cm³. Phonon drag and polarons are left out, and whether the crystal can be so doped or so heated isn't calculated.", "The remaining notes are on the crystal's structure and ground state.", "The gap in r²SCAN is typically 20 to 30% too narrow, by our tests."], "caution": "Some of these results are doubtful; see the notes after them.", "values": {"net_doping_per_cm3": [1e+18, 1e+19, 1e+20, 1e+21], "seebeck_coefficient_microvolt_per_K": {"300 K": [703, 505, 307, 114], "600 K": [755, 556, 358, 157], "900 K": [782, 584, 385, 185]}, "seebeck_coefficient_with_scattering_by_density_of_states_microvolt_per_K": {"300 K": [694, 496, 298, 104], "600 K": [740, 541, 342, 140], "900 K": [763, 565, 366, 163]}, "seebeck_coefficient_by_axis_microvolt_per_K": {"a": {"300 K": [null, null, null, null], "600 K": [null, null, null, null], "900 K": [null, null, null, null]}, "b": {"300 K": [703, 505, 307, 113], "600 K": [753, 555, 356, 155], "900 K": [780, 582, 383, 183]}, "c": {"300 K": [702, 504, 305, 112], "600 K": [752, 553, 355, 154], "900 K": [778, 579, 380, 180]}}, "conductivity_over_relaxation_time_1e18_per_ohm_m_s": {"300 K": [0.006, 0.06, 0.6, 5.7], "600 K": [0.0052, 0.052, 0.52, 4.8], "900 K": [0.0042, 0.042, 0.41, 3.8]}, "conductivity_over_relaxation_time_by_axis_1e18_per_ohm_m_s": {"a": {"300 K": [null, null, null, null], "600 K": [null, null, null, null], "900 K": [null, null, null, null]}, "b": {"300 K": [0.011, 0.11, 1.1, 11], "600 K": [0.0097, 0.097, 0.96, 8.9], "900 K": [0.0077, 0.077, 0.76, 6.9]}, "c": {"300 K": [0.0066, 0.066, 0.65, 6.2], "600 K": [0.0056, 0.056, 0.55, 5.1], "900 K": [0.0044, 0.044, 0.44, 4.0]}}, "fermi_level_below_the_valence_band_top_eV": {"300 K": [-0.16, -0.1, -0.04, 0.05], "600 K": [-0.36, -0.24, -0.12, 0.02], "900 K": [-0.58, -0.4, -0.22, -0.02]}, "conductivity_mass_in_electron_masses": {"300 K": [4.7, 4.7, 4.7, 5.0], "600 K": [5.4, 5.4, 5.5, 5.9], "900 K": [6.8, 6.8, 6.8, 7.5]}, "seebeck_mass_in_electron_masses": {"300 K": [5.1, 5.1, 5.0, 4.2], "600 K": [3.8, 3.8, 3.7, 3.3], "900 K": [3.1, 3.1, 3.1, 2.8]}, "highest_power_factor_over_relaxation_time_1e10_W_per_m_K2_s": {"300 K": 8.5, "600 K": 12, "900 K": 13}, "doping_at_that_power_factor_per_cm3": {"300 K": 5e+20, "600 K": 7e+20, "900 K": 9e+20}, "seebeck_coefficient_at_that_power_factor_microvolt_per_K": {"300 K": 173, "600 K": 188, "900 K": 192}, "gap_of_these_bands_eV": 7.02}, "structure": {"cell": {"a": 13.68, "b": 8.154, "c": 5.032}, "sites": [["Y", "8d", 0.1255, 0.0096, 0.1605], ["Si", "4c", 0.1812, 0.25, 0.6222], ["Si", "4c", 0.4595, 0.25, 0.1246], ["O", "4c", 0.0797, 0.25, 0.4391], ["O", "4c", 0.1552, 0.25, 0.9336], ["O", "4c", 0.3995, 0.25, 0.8482], ["O", "8d", 0.0476, 0.5812, 0.7913], ["O", "8d", 0.2328, 0.0858, 0.5115]], "relaxed_in": "r²SCAN", "starting_structure": "a calculated one from the Materials Project"}, "ground_state": {"method": "r²SCAN", "program": "dft", "energy_above_hull_meV_per_atom": 5, "magnetic_order": "none"}, "notes_on_the_results": {"notes": ["The bands are r²SCAN's, corrected by a fit to HSE06's own levels at 35 k-points. Near the edges the fit misses a point that is left out of it by about 3 meV, on average.", "The bands have a gap of 7.02 eV, against a gap of 5.95 eV in r²SCAN with spin–orbit coupling.", "The sums count the calculated bands' states within 1.2 eV of the band edges, with BoltzTraP2's limit on the Fermi function's argument (fd._FD_XMAX) set to 60. For the second set, our script finds the mean squared velocity at each energy in bins of 0.005 meV, on up to eight randomly shifted k-meshes.", "BoltzTraP2 interpolated the bands from 306 k-points that symmetry leaves distinct, and misses further points near the edges by about 1 meV. The crystal's lattice planes lie up to 13.7 Å apart, so each k-point near a band edge was put on a line of 16 across the zone, at right angles to those planes. As a check, the sums were repeated with lines of half as many, and with a Fourier series that is smoother from one line to the next, each time with other random shifts. That changes the given tables of Seebeck coefficients and conductivities by 5% or less, with a coefficient's size taken as at least 86 μV/K and at most 500. Any that it changes by over 5%, or doesn't give, is null, as is an axis's coefficient wherever its conductivity is. So is any mass or power factor that rests on one, or itself changes by over 10%, or whose best doping isn't settled. The values along an axis are null wherever it conducts under 2% as well as the best, since the fit's errors of a few meV can exceed the bands' own dispersion along it.", "The values without an axis are for grains of all orientations side by side. It can conduct under 5% as well along a as it does at best, so the coefficient there is of little use.", "The remaining notes are on the crystal's structure and ground state.", "The crystal lies 5 meV per atom above another structure of this formula, a measured one (COD 2013549) in space group C2/m."]}, "run_times": {"this_property": ["r²SCAN+SOC single point with band energies, 5 runs (44 atoms, 24 k-points): from 23 s (bands at 5 k-points) to 1.9 min (bands at 50 k-points) on 16 vCPUs (AMD EPYC), summing to 4.8 min.", "Gaussian-process model of a hybrid's correction to the bands, 3 runs: 1 to 2 s each on 4 vCPUs (Intel Xeon), summing to 5 s.", "HSE06+SOC single point with band energies, 5 runs (44 atoms, 8 k-points, bands at 6 k-points, light settings): 2.0 to 2.4 min each on 32 vCPUs (AMD EPYC), summing to 11 min.", "r²SCAN+SOC single point with band energies, 5 runs (44 atoms, 24 k-points): from 3.0 min (bands at 48 k-points) to 10 min (bands at 47 k-points) on 16 vCPUs (Intel Xeon), summing to 27 min.", "BoltzTraP2, band interpolation and Boltzmann transport, 3 runs (44 atoms, 34 bands): from 40 s (165 irreducible k-points) to 57 s (306 irreducible k-points) on 4 vCPUs (AMD EPYC), summing to 2.5 min.", "Together these used 15 vCPU-hours."]}}